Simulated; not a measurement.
{"formula": "ScFe12", "space_group": "I4/mmm", "property": "magnetocrystalline anisotropy and orbital moments", "method": {"name": "r²SCAN with spin–orbit coupling, in the projected form, by second variation, summed by tetrahedra, without the spins' canting", "program": "dft", "known_error": "On 20 ferromagnetic metals in our tests, given their measured structures and orders, it had the measured easy direction for 16 and the anisotropy constant within a factor of two for 10, but another order can reverse its sign. r²SCAN has no unique form for spins that can tilt. On 60 random magnets with small cells, in the DFT code but with smearing, older PAW data and coarser k-meshes, the spin–orbit part in its multicollinear form, which we trust less, differed from the projected form's by a median of 21%, and had the other sign for 6."}, "notes": ["The anisotropy is for 0 K, and includes the dipolar energy. We haven't tested the orbital moments against measurements.", "An element's sites are numbered as they come in the structure.", "The remaining notes are on the crystal's structure and ground state.", "r²SCAN puts the magnetic metals Cr, Fe and Co too low in energy beside many of their compounds, so one that has been made can seem unstable, most of all where that element is among its competing phases.", "r²SCAN can give a metal moments that are too large, or that the real one lacks, and can choose the wrong order."], "structure": {"cell": {"a": 8.358, "c": 4.755}, "sites": [["Sc", "2a", 0, 0, 0], ["Fe", "8f", 0.25, 0.25, 0.25], ["Fe", "8i", 0.3572, 0, 0], ["Fe", "8j", 0.2845, 0.5, 0]], "relaxed_in": "r²SCAN", "starting_structure": "a guess, made by putting other elements into another crystal's structure, and relaxing or resizing it with learned potentials"}, "values": {"anisotropy_constant_MJ_per_m3": -0.17, "anisotropy_energy_meV_per_magnetic_atom": -0.015, "easy_plane_at_right_angles_to": "c", "direction_is_clear_of_the_k_point_error": true, "field_that_turns_it_out_of_the_plane_T": 0.2, "spin_magnetisation_T": 2.13, "orbital_moments_μB": {"spins along c": {"Sc": -0.003, "Fe1": 0.036, "Fe2": 0.046, "Fe3": 0.037}, "spins along a": {"Sc": -0.006, "Fe1": 0.037, "Fe2": 0.043, "Fe3": 0.041}}}, "ground_state": {"method": "r²SCAN", "program": "dft", "energy_above_hull_meV_per_atom": 60, "magnetic_order": "ferrimagnetic"}, "notes_on_the_results": {"notes": ["Spin–orbit coupling is added to the collinear state by second variation. In r²SCAN the spin moments within atomic spheres are Sc −0.61, Fe1 2.58, Fe2 2.90, Fe3 2.81 μB. The magnetic atoms are taken to be those of Fe1, Fe2 and Fe3.", "The spins lie in the plane at right angles to c. Along c they cost 0.0148 meV per magnetic atom more, so K = −0.172 MJ/m³, to within about 0.006 from the k-points and how they are summed.", "In meV per magnetic atom, the energy along a less that along c is made of −0.0146 from spin–orbit coupling in second variation with smearing, +0.0010 from removing the smearing and −0.0012 from the dipolar fields between the atoms (without a sample's shape). Half the change in each element's spin–orbit energy is Sc −0.0002, Fe −0.0136. That splits what two elements cause together equally between them, and would add up to the first part if second order were exact.", "Orbital moments are means over a site's atoms, projected on orthogonalised (Löwdin) atomic orbitals, in second variation, and positive where parallel to the atom's spin.", "As a magnet it has no easy axis, and so no magnetic hardness.", "The dipolar part is summed over the spin density of the run without spin–orbit coupling. It leaves out each atom's field on itself, taking an atom to be all the points that lie nearest to it. With touching spheres as the atoms, it would be −0.0015 meV per magnetic atom, in place of −0.0012.", "In its projected form, r²SCAN sees the spin density only along the direction that is being tested, so a tilt of the spins away from that direction has no exchange field. Symmetry lets the spins cant when they lie along some of these directions. The projected form leaves out the energy of that canting, which can exceed the whole anisotropy, and reverse its sign.", "The finest k-mesh has 2,880 points. The directions' energies are summed on it by tetrahedra, which have no smearing but converge more slowly with the k-mesh. The density, the spin and orbital moments and the elements' shares have a Gaussian smearing of 0.1 eV. The PAW data and the cutoff, of 561 eV, are the defaults of the DFT code."]}, "run_times": {"this_property": ["r²SCAN single point (13 atoms, 360 k-points, spin-polarised): 44 s on 4 vCPUs (Intel Xeon).", "NumPy and SciPy, dipolar sum over the spin density: 10 s on 4 vCPUs (Intel Xeon).", "r²SCAN single point with force-theorem magnetic anisotropy, continued from the converged state (13 atoms, 360 k-points, 2,880-point k-mesh for the non-self-consistent bands, spin-polarised): 7.3 min on 4 vCPUs (Intel Xeon).", "Together these used 33 vCPU-minutes."]}}